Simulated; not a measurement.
{"formula": "SnP2H8Br6", "space_group": "Fm-3m", "property": "spin–orbit splittings at the band edges", "method": {"name": "r²SCAN with spin–orbit coupling", "program": "dft", "known_error": "In our tests on 11 semiconductors with no atom heavier than tellurium, r²SCAN's split-off energies were typically 5% under the measured ones (in Carrier and Wei, arXiv:cond-mat/0403409), while its gaps are usually too narrow, and its spin splittings have had only one test against measurement (Sakano et al., arXiv:1205.3005)."}, "notes": ["The bands, and so the gap, were made self-consistent with spin–orbit coupling, with no atom moved.", "The crystal has an inversion, which with time reversal keeps every level twofold, so no band's spins are split."], "caution": "Some of these results are doubtful; see the notes after them.", "values": {"r²SCAN_gap_without_the_coupling_eV": 1.71, "r²SCAN_gap_with_the_coupling_eV": 1.62, "valence_top_at": "Γ", "conduction_bottom_at": "Γ", "valence_spin_splitting_meV": 0, "valence_spin_splitting_coefficient_α_eV_Å": 0, "conduction_spin_splitting_meV": 0, "conduction_spin_splitting_coefficient_α_eV_Å": 0}, "structure": {"cell": {"a": 10.971}, "sites": [["Sn", "4a", 0, 0, 0], ["P", "8c", 0.25, 0.25, 0.25], ["H", "32f", 0.3236, 0.3236, 0.3236], ["Br", "24e", 0.2395, 0, 0]], "relaxed_in": "r²SCAN+rVV10", "starting_structure": "a calculated one, made by putting other elements into a structure from the Materials Project or the Crystallography Open Database and relaxing it with the learned potential PET-OMat"}, "ground_state": {"method": "r²SCAN+rVV10", "program": "dft", "energy_above_hull_meV_per_atom": 0, "magnetic_order": "none"}, "notes_on_the_results": {"notes": ["Without the coupling, the valence edge at Γ is a threefold level. With it, the second pair of levels there lies under 1 meV lower than the first, and the third 290 meV lower. The closest fit to one threefold level has a split-off energy of 290 meV. That doesn't count as a value, since without the coupling another level lies 344 meV lower, and the coupling here may be strong enough to mingle the two.", "Without the coupling, the conduction edge isn't a threefold level that lies clear of the other bands, so it gets no split-off energy.", "The remaining notes are on the crystal's structure and ground state.", "In our tests on crystals of molecules, so narrow a gap in r²SCAN+rVV10 was typically 25 to 40% narrower than HSE06's, which may itself be too narrow."]}, "run_times": {"this_property": ["r²SCAN single point, 2 runs (17 atoms): 10 s (5×5×5 k-mesh) and 11 s (3×3×3 k-mesh) on 4 vCPUs (Intel Xeon).", "r²SCAN single point with band energies, 2 runs (17 atoms, 3×3×3 k-mesh): 7 s (bands at 2 k-points) and 11 s (bands at 20 k-points) on 4 vCPUs (Intel Xeon).", "r²SCAN+SOC single point with band energies (17 atoms, 3×3×3 k-mesh, with a search for the band edges over many further k-points): 9 s on 16 vCPUs (Intel Xeon).", "Together these used 5.0 vCPU-minutes."]}}